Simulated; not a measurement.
{"material": "P2₁/m MoTe₂(001) on Pnma Ni₂Si(100)", "family": "joints between two conductors", "design": {"substrate": "Ni2Si", "film": "MoTe2 P2_1/m", "fit": 1}, "method": "One abrupt interface between two stoichiometric slabs in vacuum, at 0 K, with the film strained to the substrate. Indices are on the axes of each space group's standard setting. Each crystal was relaxed beforehand in r²SCAN+rVV10 in VASP. The learned potential PET-MAD ranked its faces and endings, and with D3 chose the arrangement, and but for magnetic metals and some other magnets set the film's thinning and inner displacements and each slab's far face, which DFT holds as they are. r²SCAN+rVV10 in our DFT code (PAW, 480 eV, dipole correction) relaxed up to 6 Å on each side of the interface, and the same atoms of each slab alone, for up to three pairs of endings. The values are those of the pair with the highest work of separation less the cost of its two cuts, which is the potential's less what the bare slabs gain in DFT.", "check_against_measurements": {"summary": "The works were compared with published values for 30 pairs. The 6 pairs of solid elements, whose values rest on estimated surface energies, were 0.27 J/m² off (root mean square), but the 24 of a metal on a carbide, nitride or boride, mostly measured as liquid drops and then raised by 28% (the median by which the solid metals' calculated surface energies exceed their liquids' measured surface tensions), were 1.3 J/m² too high on average, and their differences hardly beat predicting none (1.15 against 1.26 J/m²). The work functions of 41 faces, nearly all of elements, were 0.31 eV off, and 0.11 eV too low on average. Works between other compounds, and the distance, are unchecked. About a fifth of the library was added after this comparison: most of its magnets, ordered alloys and semimetals, every crystal of over 24 atoms, and those with Pr, Nd or a noble gas.", "properties": {"work of separation": {"bar": "missed, with an error in a change of 1.18 J/m², against a bar of 0.45 and 1.44 for predicting no change", "least_change_taken_as_resolved": "1.45 J/m²"}, "contact potential": {"bar": "missed, with an error in a change of 0.41 eV, against a bar of 0.30 and 0.82 for predicting no change", "least_change_taken_as_resolved": "0.45 eV"}}}, "warnings": ["Nothing tests how far the two crystals would react in time, or whether this interface could be grown. Other faces, endings or oxygen contents can give very different values."], "caution": "Some of these results are doubtful; see the notes after them.", "substrate": {"formula": "Ni2Si", "space_group": "Pnma", "lattice_lengths_A": [4.913, 3.698, 6.996], "face": "(100)", "cells_in_the_ending": 1, "outer_planes_before_relaxing": "Ni, Ni at 0.4 Å, NiSi at 1.1 Å, NiSi at 1.7 Å", "on_the_relaxed_bare_face": "each element's outermost atom lies at a depth of 0.0 Å for Ni and 0.7 Å for Si", "bare_work_function_eV": 4.58}, "film": {"formula": "MoTe2", "space_group": "P2_1/m", "lattice_lengths_A": [6.331, 3.497, 14.167], "face": "(001)", "cells_in_the_ending": 1, "outer_planes_before_relaxing": "Te, Te at 0.6 Å, Mo₂ at 2.1 Å", "on_the_relaxed_bare_face": "each element's outermost atom lies at a depth of 0.0 Å for Te and 2.0 Å for Mo", "note": "The lattice lengths are the unstrained crystal's, and the bare levels the strained film's.", "bare_work_function_eV": 4.6}, "fit": "6 cells of MoTe₂(001) on 5 of Ni₂Si(100), with [010] along [02-1], in 129.4 Å² and 222 atoms; the film is strained by +0.4% and −3.1% in the plane and +2.2% along its normal", "values": {"work_of_separation_J_per_m2": 1.31, "shortest_distance_across_A": 2.32, "contact_potential_eV": 0.02}, "standard_errors": {"contact_potential_eV": 0.01}, "definitions": {"work_of_separation_J_per_m2": "The energy to part the interface into two relaxed slabs, with the film still strained.", "shortest_distance_across_A": "The shortest distance between an atom of the substrate and one of the film.", "contact_potential_eV": "The film's work function less the substrate's, on the bare faces that join.", "standard_errors": "Rough allowances for tied endings, a field in a slab, charge in r²SCAN's bands or a semimetal's gap on the k-mesh. They aren't statistical, and leave out the method's own error."}, "search": ["the learned potential PET-MAD, with D3's dispersion, relaxed 96 placings of 6 pairs of endings, and has a work of separation of 1.52 J/m² for this one", "Ni₂Si ends, before relaxing and in one cell of its face, in Ni, Ni at 0.4 Å, NiSi at 1.1 Å, NiSi at 1.7 Å", "MoTe₂ ends, before relaxing and in one cell of its face, in Te, Te at 0.6 Å, Mo₂ at 2.1 Å"], "other_endings": ["in the same DFT with MoTe₂ ending in another arrangement of the same planes, which ranks 0.00 J/m² behind: contact potential +0.03 eV and work of separation 1.31 J/m², with a bare work function of 4.61 eV for MoTe₂ and Te–Ni nearest across (its joined cell's furthest atom, of Ni, moved 0.56 Å)", "in the same DFT with Ni₂Si ending in Ni, NiSi at 0.7 Å, NiSi at 1.3 Å, Ni at 2.0 Å, which ranks 0.17 J/m² behind: contact potential −0.24 eV and work of separation 1.06 J/m², with a bare work function of 4.84 eV for Ni₂Si and Te–Ni nearest across (its joined cell's furthest atom, of Te, moved 0.49 Å)", "another pair of endings ties with the first, in this ranking or in the potential's alone, so its values could have come first"], "bonding": "shortest distance across 2.32 Å (Te–Ni, the film's atom first); contacts within 1.17 times their covalent radii and 0.7 Å of both atoms' shortest: Te–Ni 12.4 per nm² at 2.32–2.82 Å", "structure": {"cell_A": [[-7.396, 6.996, 0.0], [-11.094, -6.996, 0.0], [0.0, 0.0, 38.4]], "symbols": "Ni Si Si Ni Ni Ni Ni Si Si Ni Ni Ni Ni Si Si Ni Ni Ni Ni Si Si Ni Ni Ni Ni Si Si Ni Ni Ni Ni Si Si Ni Ni Ni Ni Si Si Ni Ni Ni Ni Si Si Ni Ni Ni Ni Si Si Ni Ni Ni Ni Si Si Ni Ni Ni Ni Si Si Ni Ni Ni Ni Si Si Ni Ni Ni Ni Si Si Ni Ni Ni Ni Si Si Ni Ni Ni Ni Si Si Ni Ni Ni Ni Si Si Ni Ni Ni Ni Si Si Ni Ni Ni Ni Si Si Ni Ni Ni Ni Si Si Ni Ni Ni Ni Si Si Ni Ni Ni Ni Si Si Ni Ni Ni Ni Si Si Ni Ni Ni Ni Si Si Ni Ni Ni Ni Si Si Ni Ni Ni Ni Si Si Ni Ni Ni Te Te Mo Mo Te Te Te Te Mo Mo Te Te Te Te Mo Mo Te Te Te Te Mo Mo Te Te Te Te Mo Mo Te Te Te Te Mo Mo Te Te Te Te Mo Mo Te Te Te Te Mo Mo Te Te Te Te Mo Mo Te Te Te Te Mo Mo Te Te Te Te Mo Mo Te Te Te Te Mo Mo Te Te", "substrate_atoms": 150, "positions_from_the_learned_potential_A": [[-13.87, 0.46, 7.11], [-13.87, 2.73, 7.2], [-4.62, -0.71, 7.58], [-12.02, 3.98, 7.71], [-12.02, 1.61, 8.27], [-6.47, -1.56, 8.67], [-6.47, -3.95, 9.47], [-13.87, 0.75, 9.43], [-4.62, -2.74, 9.98], [-4.62, -0.44, 10.06], [-12.02, 1.97, 10.76], [-6.47, -2.03, 11.17], [-13.87, 0.42, 11.74], [-13.87, 2.7, 11.95], [-4.62, -0.8, 12.35], [-12.02, 3.92, 12.54], [-12.02, 1.46, 13.14], [-6.46, -1.47, 13.52], [-6.48, -3.95, 14.19], [-13.86, 0.76, 14.32], [-4.57, -2.74, 14.8], [-4.62, -0.46, 15.02], [-12.01, 2.01, 15.52], [-6.48, -2.01, 15.82], [-13.79, 0.47, 16.57], [-13.84, 2.73, 17.09], [-4.67, -0.73, 17.39], [-11.96, 3.97, 17.12], [-11.96, 1.55, 17.86], [-6.5, -1.86, 18.06], [-10.17, 0.46, 7.11], [-10.17, 2.73, 7.2], [-8.32, 6.28, 7.58], [-8.32, 3.98, 7.71], [-8.32, 1.61, 8.27], [-2.77, -1.56, 8.67], [-10.17, 3.05, 9.47], [-10.17, 0.75, 9.43], [-8.32, 4.26, 9.98], [-0.92, -0.44, 10.06], [-8.32, 1.97, 10.76], [-10.17, 4.97, 11.17], [-10.17, 0.42, 11.74], [-10.17, 2.7, 11.95], [-8.32, 6.2, 12.35], [-8.32, 3.92, 12.54], [-8.3, 1.47, 13.18], [-2.79, -1.49, 13.59], [-10.14, 3.04, 14.21], [-10.17, 0.75, 14.29], [-8.28, 4.26, 14.76], [-0.93, -0.45, 14.98], [-8.26, 2.09, 15.66], [-10.02, 4.92, 16.02], [-10.15, 0.43, 16.53], [-10.1, 2.69, 17.01], [-8.36, 6.16, 17.27], [-8.3, 3.87, 17.79], [-8.35, 1.36, 17.96], [-2.85, -1.58, 18.35], [-6.47, 0.46, 7.11], [-6.47, 2.73, 7.2], [-15.72, -0.71, 7.58], [-4.62, 3.98, 7.71], [-4.62, 1.61, 8.27], [-6.47, 5.44, 8.67], [-6.47, 3.05, 9.47], [-6.47, 0.75, 9.43], [-4.62, 4.26, 9.98], [-15.72, -0.44, 10.06], [-4.62, 1.97, 10.76], [-6.47, 4.97, 11.17], [-6.47, 0.42, 11.74], [-6.47, 2.7, 11.95], [-15.72, -0.8, 12.35], [-4.62, 3.92, 12.54], [-4.61, 1.45, 13.18], [-6.47, 5.5, 13.6], [-6.45, 3.04, 14.19], [-6.46, 0.75, 14.36], [-4.64, 4.26, 14.89], [-15.72, -0.45, 14.94], [-4.68, 2.01, 15.66], [-6.55, 4.9, 16.08], [-6.51, 0.38, 16.61], [-6.48, 2.66, 17.15], [-15.68, -0.68, 17.21], [-4.61, 3.98, 17.42], [-4.73, 1.46, 18.05], [-6.44, 5.55, 18.43], [-2.77, 0.46, 7.11], [-13.87, -4.26, 7.2], [-12.02, -0.71, 7.58], [-12.02, -3.01, 7.71], [-12.02, -5.38, 8.27], [-13.87, -1.56, 8.67], [-13.87, -3.95, 9.47], [-2.77, 0.75, 9.43], [-12.02, -2.74, 9.98], [-12.02, -0.44, 10.06], [-12.02, -5.03, 10.76], [-13.87, -2.03, 11.17], [-2.77, 0.42, 11.74], [-13.87, -4.3, 11.95], [-12.02, -0.8, 12.35], [-12.02, -3.08, 12.54], [-12.04, -5.55, 13.18], [-13.87, -1.51, 13.58], [-13.89, -3.95, 14.24], [-2.78, 0.77, 14.4], [-12.05, -2.76, 14.86], [-12.01, -0.46, 14.95], [-12.01, -4.98, 15.63], [-13.9, -1.97, 16.03], [-2.81, 0.41, 16.65], [-13.92, -4.32, 16.9], [-11.93, -0.75, 17.3], [-12.09, -3.06, 17.31], [-12.06, -5.54, 18.02], [-13.79, -1.31, 18.44], [-17.57, 0.46, 7.11], [-10.17, -4.26, 7.2], [-8.32, -0.71, 7.58], [-8.32, -3.01, 7.71], [-15.72, 1.61, 8.27], [-10.17, -1.56, 8.67], [-10.17, -3.95, 9.47], [-10.17, -6.25, 9.43], [-8.32, -2.74, 9.98], [-8.32, -0.44, 10.06], [-8.32, -5.03, 10.76], [-10.17, -2.03, 11.17], [-17.57, 0.42, 11.74], [-10.17, -4.3, 11.95], [-8.32, -0.8, 12.35], [-8.32, -3.08, 12.54], [-15.73, 1.46, 13.16], [-10.17, -1.51, 13.57], [-10.19, -3.95, 14.2], [-10.18, -6.23, 14.37], [-8.36, -2.77, 14.81], [-8.33, -0.44, 14.92], [-8.34, -5.04, 15.61], [-10.21, -2.01, 15.98], [-17.58, 0.44, 16.63], [-10.21, -4.31, 17.19], [-8.35, -0.86, 17.21], [-8.36, -3.14, 17.15], [-15.57, 1.47, 18.03], [-10.13, -1.85, 18.4], [-8.85, 5.36, 31.29], [-11.61, -5.13, 30.71], [-3.16, -0.98, 29.32], [-7.77, 6.54, 29.12], [-10.41, 3.7, 27.74], [-2.08, 0.21, 27.15], [-4.65, -2.65, 24.18], [-8.69, 5.48, 23.54], [-10.38, 3.68, 22.13], [-1.49, 0.82, 22.04], [-3.16, -0.97, 20.72], [-10.86, -6.63, 19.98], [-13.16, 0.69, 31.29], [-4.83, -2.8, 30.71], [-14.87, 1.35, 29.32], [-12.09, 1.87, 29.12], [-14.72, -0.97, 27.74], [-13.79, 2.54, 27.15], [-16.52, -0.35, 24.08], [-13.09, 0.79, 23.64], [-14.8, -0.96, 22.13], [-13.17, 3.06, 22.1], [-14.92, 1.37, 20.57], [-11.58, 2.45, 20.08], [-6.38, 3.02, 31.29], [-16.54, -0.46, 30.71], [-8.09, 3.69, 29.32], [-5.31, 4.21, 29.12], [-7.95, 1.37, 27.74], [-7.01, 4.87, 27.15], [-9.6, 2.05, 24.1], [-6.29, 3.22, 23.48], [-7.92, 1.37, 22.1], [-6.45, 5.49, 21.85], [-8.14, 3.66, 20.4], [-15.7, -2.26, 19.94], [-10.7, -1.64, 31.29], [-9.76, 1.87, 30.71], [-12.41, -0.98, 29.32], [-9.62, -0.46, 29.12], [-12.26, -3.3, 27.74], [-11.33, 0.21, 27.15], [-14.03, -2.63, 24.12], [-10.65, -1.46, 23.69], [-12.26, -3.31, 22.21], [-10.78, 0.81, 22.03], [-12.47, -1.02, 20.66], [-9.17, 0.1, 20.0], [-3.92, 0.69, 31.29], [-14.08, -2.8, 30.71], [-5.63, 1.35, 29.32], [-2.84, 1.87, 29.12], [-5.48, -0.97, 27.74], [-4.55, 2.54, 27.15], [-7.15, -0.19, 24.21], [-3.77, 0.89, 23.65], [-5.45, -0.92, 22.29], [-3.97, 3.12, 21.97], [-5.56, 1.3, 20.56], [-13.28, -4.52, 20.05], [-8.23, -3.97, 31.29], [-7.3, -0.46, 30.71], [-9.94, -3.31, 29.32], [-7.16, -2.79, 29.12], [-9.79, -5.63, 27.74], [-8.86, -2.12, 27.15], [-11.48, -4.96, 24.18], [-8.13, -3.78, 23.63], [-9.78, -5.59, 22.16], [-8.39, -1.36, 22.14], [-9.96, -3.17, 20.7], [-6.63, -2.18, 20.35]], "relaxed_positions_A": [[-13.87, 0.46, 7.11], [-13.87, 2.73, 7.2], [-4.62, -0.71, 7.58], [-12.02, 3.98, 7.71], [-12.02, 1.61, 8.27], [-6.47, -1.56, 8.67], [-6.47, -3.95, 9.47], [-13.87, 0.75, 9.43], [-4.62, -2.74, 9.98], [-4.62, -0.44, 10.06], [-12.02, 1.97, 10.76], [-6.47, -2.03, 11.17], [-13.87, 0.42, 11.74], [-13.87, 2.7, 11.95], [-4.62, -0.8, 12.35], [-12.02, 3.92, 12.54], [-12.03, 1.42, 13.18], [-6.46, -1.42, 13.57], [-6.48, -3.93, 14.17], [-13.87, 0.79, 14.44], [-4.58, -2.73, 14.82], [-4.61, -0.45, 15.1], [-12.01, 2.04, 15.57], [-6.48, -2.03, 15.87], [-13.78, 0.46, 16.66], [-13.83, 2.73, 17.17], [-4.68, -0.72, 17.46], [-11.96, 3.98, 17.16], [-11.95, 1.55, 17.92], [-6.5, -1.87, 18.13], [-10.17, 0.46, 7.11], [-10.17, 2.73, 7.2], [-8.32, 6.28, 7.58], [-8.32, 3.98, 7.71], [-8.32, 1.61, 8.27], [-2.77, -1.56, 8.67], [-10.17, 3.05, 9.47], [-10.17, 0.75, 9.43], [-8.32, 4.26, 9.98], [-0.92, -0.44, 10.06], [-8.32, 1.97, 10.76], [-10.17, 4.97, 11.17], [-10.17, 0.42, 11.74], [-10.17, 2.7, 11.95], [-8.32, 6.2, 12.35], [-8.32, 3.92, 12.54], [-8.3, 1.44, 13.21], [-2.78, -1.42, 13.64], [-10.14, 3.07, 14.19], [-10.18, 0.8, 14.39], [-8.28, 4.29, 14.75], [-0.92, -0.44, 15.06], [-8.27, 2.15, 15.7], [-10.01, 4.88, 16.06], [-10.16, 0.42, 16.6], [-10.09, 2.69, 17.13], [-8.37, 6.15, 17.33], [-8.28, 3.89, 17.91], [-8.35, 1.36, 18.02], [-2.86, -1.59, 18.4], [-6.47, 0.46, 7.11], [-6.47, 2.73, 7.2], [-15.72, -0.71, 7.58], [-4.62, 3.98, 7.71], [-4.62, 1.61, 8.27], [-6.47, 5.44, 8.67], [-6.47, 3.05, 9.47], [-6.47, 0.75, 9.43], [-4.62, 4.26, 9.98], [-15.72, -0.44, 10.06], [-4.62, 1.97, 10.76], [-6.47, 4.97, 11.17], [-6.47, 0.42, 11.74], [-6.47, 2.7, 11.95], [-15.72, -0.8, 12.35], [-4.62, 3.92, 12.54], [-4.61, 1.41, 13.23], [-6.47, 5.56, 13.64], [-6.45, 3.06, 14.18], [-6.46, 0.79, 14.47], [-4.65, 4.27, 14.86], [-15.72, -0.45, 15.01], [-4.69, 2.07, 15.71], [-6.55, 4.85, 16.14], [-6.51, 0.38, 16.68], [-6.48, 2.64, 17.27], [-15.65, -0.69, 17.28], [-4.62, 3.98, 17.53], [-4.71, 1.47, 18.12], [-6.41, 5.6, 18.5], [-2.77, 0.46, 7.11], [-13.87, -4.26, 7.2], [-12.02, -0.71, 7.58], [-12.02, -3.01, 7.71], [-12.02, -5.38, 8.27], [-13.87, -1.56, 8.67], [-13.87, -3.95, 9.47], [-2.77, 0.75, 9.43], [-12.02, -2.74, 9.98], [-12.02, -0.44, 10.06], [-12.02, -5.03, 10.76], [-13.87, -2.03, 11.17], [-2.77, 0.42, 11.74], [-13.87, -4.3, 11.95], [-12.02, -0.8, 12.35], [-12.02, -3.08, 12.54], [-12.03, -5.59, 13.23], [-13.86, -1.46, 13.61], [-13.89, -3.94, 14.23], [-2.77, 0.8, 14.51], [-12.05, -2.75, 14.86], [-12.02, -0.46, 15.01], [-12.02, -4.97, 15.69], [-13.92, -2.01, 16.06], [-2.81, 0.41, 16.73], [-13.94, -4.32, 17.04], [-11.93, -0.76, 17.35], [-12.08, -3.07, 17.3], [-12.05, -5.54, 18.1], [-13.76, -1.42, 18.48], [-17.57, 0.46, 7.11], [-10.17, -4.26, 7.2], [-8.32, -0.71, 7.58], [-8.32, -3.01, 7.71], [-15.72, 1.61, 8.27], [-10.17, -1.56, 8.67], [-10.17, -3.95, 9.47], [-10.17, -6.25, 9.43], [-8.32, -2.74, 9.98], [-8.32, -0.44, 10.06], [-8.32, -5.03, 10.76], [-10.17, -2.03, 11.17], [-17.57, 0.42, 11.74], [-10.17, -4.3, 11.95], [-8.32, -0.8, 12.35], [-8.32, -3.08, 12.54], [-15.73, 1.41, 13.2], [-10.17, -1.46, 13.6], [-10.19, -3.94, 14.19], [-10.18, -6.19, 14.49], [-8.35, -2.76, 14.82], [-8.33, -0.43, 14.97], [-8.33, -5.02, 15.66], [-10.2, -2.02, 16.01], [-17.58, 0.43, 16.72], [-10.19, -4.33, 17.33], [-8.35, -0.85, 17.26], [-8.34, -3.13, 17.17], [-15.58, 1.47, 18.11], [-10.13, -1.91, 18.42], [-8.95, 5.27, 31.46], [-11.71, -5.21, 30.88], [-3.26, -1.07, 29.49], [-7.87, 6.45, 29.29], [-10.51, 3.61, 27.92], [-2.18, 0.12, 27.32], [-4.65, -2.67, 24.26], [-8.7, 5.47, 23.61], [-10.37, 3.66, 22.2], [-1.49, 0.82, 22.15], [-3.13, -0.97, 20.77], [-10.88, -6.63, 20.09], [-13.26, 0.6, 31.46], [-4.93, -2.88, 30.88], [-14.97, 1.27, 29.49], [-12.19, 1.79, 29.29], [-14.82, -1.05, 27.92], [-13.89, 2.45, 27.32], [-16.5, -0.3, 24.16], [-13.1, 0.8, 23.71], [-14.77, -0.95, 22.22], [-13.14, 3.04, 22.16], [-14.95, 1.41, 20.64], [-11.58, 2.42, 20.14], [-6.48, 2.94, 31.46], [-16.64, -0.55, 30.88], [-8.19, 3.6, 29.49], [-5.41, 4.12, 29.29], [-8.04, 1.28, 27.92], [-7.11, 4.79, 27.32], [-9.6, 2.05, 24.19], [-6.3, 3.22, 23.57], [-7.93, 1.39, 22.19], [-6.44, 5.51, 21.95], [-8.13, 3.68, 20.49], [-15.71, -2.27, 20.05], [-10.8, -1.73, 31.46], [-9.86, 1.78, 30.88], [-12.51, -1.07, 29.49], [-9.72, -0.55, 29.29], [-12.36, -3.39, 27.92], [-11.43, 0.12, 27.32], [-14.02, -2.59, 24.25], [-10.66, -1.44, 23.77], [-12.28, -3.29, 22.33], [-10.77, 0.81, 22.11], [-12.48, -1.0, 20.71], [-9.14, 0.14, 20.1], [-4.02, 0.6, 31.46], [-14.18, -2.88, 30.88], [-5.73, 1.27, 29.49], [-2.94, 1.79, 29.29], [-5.58, -1.05, 27.92], [-4.65, 2.45, 27.32], [-7.14, -0.18, 24.27], [-3.78, 0.87, 23.72], [-5.43, -0.95, 22.36], [-3.98, 3.14, 22.11], [-5.53, 1.34, 20.65], [-13.3, -4.51, 20.18], [-8.33, -4.06, 31.46], [-7.4, -0.55, 30.88], [-10.04, -3.4, 29.49], [-7.26, -2.88, 29.29], [-9.89, -5.72, 27.92], [-8.96, -2.21, 27.32], [-11.48, -4.93, 24.28], [-8.11, -3.76, 23.67], [-9.81, -5.54, 22.25], [-8.43, -1.33, 22.21], [-9.99, -3.14, 20.78], [-6.64, -2.17, 20.42]], "largest_force_eV_per_A": 0.042}, "notes_on_the_results": {"warnings": ["MoTe₂ has few states at its Fermi level, which its faces, strain or doping can therefore move, and it's calculated without spin–orbit coupling."]}, "run_times": ["structure search with the learned potential PET-MAD and D3 (222 atoms): 704 s on 16 vCPUs (AMD EPYC).", "r²SCAN+rVV10 relaxation of a slab in our DFT code, 7 runs (72 to 222 atoms): 117 to 1,716 s each on 16 vCPUs (AMD EPYC, Intel Xeon).", "r²SCAN+rVV10 single point of a slab in our DFT code, 5 runs (150 to 222 atoms): 255 to 1,427 s each on 60 vCPUs (AMD EPYC, Intel Xeon).", "r²SCAN+rVV10 single point of a slab in our DFT code, 2 runs (72 atoms): 158 to 185 s each on 16 vCPUs (Intel Xeon)."]}